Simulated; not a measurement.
{"series": "A free film of a compound in the phase monoclinic (P2₁/c) with (-111) faces, 2 layers of cations thick, at its crystal's own lattice, bare", "what_changes": "the compound", "about": "These values are gathered from the members' own records, and the series may have further members that aren't given here. A pair of members is compared in the methods that have both. The methods disagree on it if two put it in opposite orders, each by more than any stated margin, and it's otherwise too close to tell if one is within that margin. Signs are counted likewise. A percentage is null where the mean size is within the margin. Agreement between methods doesn't show that they're right.", "quantities": [{"quantity": "the mean surface energy of its two faces, in J/m²", "methods_and_checks": ["Single points, in VASP unless another code is named, on r²SCAN+rVV10 structures that the learned potential PET-MAD searched, at 0 K with static nuclei. One-shot HSE06 is HSE06's energy and levels on r²SCAN+rVV10's orbitals, without self-consistency. r²SCAN+rVV10's bare surface energies, as means over Wulff shapes, against 17 measured on oxides, nearly all by calorimetry on powders: 28% off on average (our mark is 25%), and 7 are too large in size; the changes between them are 79% off (mark 50%), and 37 of 49 go the right way. This missed our marks. The measurements disagree too: monoclinic ZrO2 has 3.45 J/m² by its heat of solution (Radha et al., 2009), and 1.93 by that of adsorbing water (Drazin and Castro, 2015). r²SCAN+rVV10's shifts of the outer atoms, against 18 from diffraction on TiO2, Al2O3, MgO and ZnO: 64% off on average (our mark is 40%), and 12 are too large in size; 16 of 18 have the right sign. This missed our marks. A search with twice the effort, from another seed, found a lower form, by over 0.02 J/m², in 0 of 40 bare films that keep their phase. The largest gain was 0.00 J/m², or 0% of their mean surface energy. The records give the forms so found, but a film with no such start may have missed as much."], "members": [{"member": "HfO2", "r²SCAN+rVV10": 1.458, "r²SCAN": 1.229, "PBEsol": 1.148, "LDA": 1.365, "one-shot HSE06": 1.098, "HSE06": 1.094, "PBEsol in Quantum ESPRESSO": 1.16}, {"member": "ZrO2", "r²SCAN+rVV10": 1.321, "r²SCAN": 1.112, "PBEsol": 1.056, "LDA": 1.267, "one-shot HSE06": 1.017, "HSE06": 1.016}, {"member": "Hf0.5Zr0.5O2", "r²SCAN+rVV10": 1.384, "r²SCAN": 1.166, "PBEsol": 1.099, "LDA": 1.312, "one-shot HSE06": 1.054, "HSE06": 1.052}], "agreement": {"margin": 0.02, "all methods": {"on_each_member's_sign": {"agree": 3, "disagree": 0}, "on_each_pair's_order": {"agree": 3, "disagree": 0}}, "r²SCAN against r²SCAN+rVV10": {"on_each_member's_sign": {"agree": 3, "disagree": 0}, "on_each_pair's_order": {"agree": 3, "disagree": 0}, "mean_difference": -0.219, "mean_absolute_difference_as_percent_of_the_mean_size": 15.8, "mean_absolute_difference_in_changes_between_members_as_percent_of_their_mean_size": 14.6}, "PBEsol against r²SCAN+rVV10": {"on_each_member's_sign": {"agree": 3, "disagree": 0}, "on_each_pair's_order": {"agree": 3, "disagree": 0}, "mean_difference": -0.287, "mean_absolute_difference_as_percent_of_the_mean_size": 20.7, "mean_absolute_difference_in_changes_between_members_as_percent_of_their_mean_size": 32.8}, "LDA against r²SCAN+rVV10": {"on_each_member's_sign": {"agree": 3, "disagree": 0}, "on_each_pair's_order": {"agree": 3, "disagree": 0}, "mean_difference": -0.073, "mean_absolute_difference_as_percent_of_the_mean_size": 5.3, "mean_absolute_difference_in_changes_between_members_as_percent_of_their_mean_size": 28.5}, "one-shot HSE06 against r²SCAN+rVV10": {"on_each_member's_sign": {"agree": 3, "disagree": 0}, "on_each_pair's_order": {"agree": 3, "disagree": 0}, "mean_difference": -0.331, "mean_absolute_difference_as_percent_of_the_mean_size": 23.9, "mean_absolute_difference_in_changes_between_members_as_percent_of_their_mean_size": 40.9}, "HSE06 against r²SCAN+rVV10": {"on_each_member's_sign": {"agree": 3, "disagree": 0}, "on_each_pair's_order": {"agree": 3, "disagree": 0}, "mean_difference": -0.334, "mean_absolute_difference_as_percent_of_the_mean_size": 24.0, "mean_absolute_difference_in_changes_between_members_as_percent_of_their_mean_size": 43.1}}}, {"quantity": "the film's energy over the compound's usual crystal, in meV per cation", "methods_and_checks": ["Single points, in VASP unless another code is named, on r²SCAN+rVV10 structures that the learned potential PET-MAD searched, at 0 K with static nuclei. One-shot HSE06 is HSE06's energy and levels on r²SCAN+rVV10's orbitals, without self-consistency. r²SCAN+rVV10's bare surface energies, as means over Wulff shapes, against 17 measured on oxides, nearly all by calorimetry on powders: 28% off on average (our mark is 25%), and 7 are too large in size; the changes between them are 79% off (mark 50%), and 37 of 49 go the right way. This missed our marks. The measurements disagree too: monoclinic ZrO2 has 3.45 J/m² by its heat of solution (Radha et al., 2009), and 1.93 by that of adsorbing water (Drazin and Castro, 2015). r²SCAN+rVV10's shifts of the outer atoms, against 18 from diffraction on TiO2, Al2O3, MgO and ZnO: 64% off on average (our mark is 40%), and 12 are too large in size; 16 of 18 have the right sign. This missed our marks. A search with twice the effort, from another seed, found a lower form, by over 0.02 J/m², in 0 of 40 bare films that keep their phase. The largest gain was 0.00 J/m², or 0% of their mean surface energy. The records give the forms so found, but a film with no such start may have missed as much."], "members": [{"member": "HfO2", "r²SCAN+rVV10": 990.7, "r²SCAN": 835.6, "PBEsol": 780.1, "LDA": 927.7, "one-shot HSE06": 746.4, "HSE06": 743.8}, {"member": "ZrO2", "r²SCAN+rVV10": 914.5, "r²SCAN": 769.8, "PBEsol": 731.5, "LDA": 877.4, "one-shot HSE06": 704.0, "HSE06": 703.4}, {"member": "Hf0.5Zr0.5O2", "r²SCAN+rVV10": 949.7, "r²SCAN": 799.8, "PBEsol": 753.8, "LDA": 900.4, "one-shot HSE06": 723.1, "HSE06": 721.5}], "agreement": {"margin": 3.0, "all methods": {"on_each_member's_sign": {"agree": 3, "disagree": 0}, "on_each_pair's_order": {"agree": 3, "disagree": 0}}, "r²SCAN against r²SCAN+rVV10": {"on_each_member's_sign": {"agree": 3, "disagree": 0}, "on_each_pair's_order": {"agree": 3, "disagree": 0}, "mean_difference": -150.0, "mean_absolute_difference_as_percent_of_the_mean_size": 15.8, "mean_absolute_difference_in_changes_between_members_as_percent_of_their_mean_size": 13.6}, "PBEsol against r²SCAN+rVV10": {"on_each_member's_sign": {"agree": 3, "disagree": 0}, "on_each_pair's_order": {"agree": 3, "disagree": 0}, "mean_difference": -197.0, "mean_absolute_difference_as_percent_of_the_mean_size": 20.6, "mean_absolute_difference_in_changes_between_members_as_percent_of_their_mean_size": 36.2}, "LDA against r²SCAN+rVV10": {"on_each_member's_sign": {"agree": 3, "disagree": 0}, "on_each_pair's_order": {"agree": 3, "disagree": 0}, "mean_difference": -49.8, "mean_absolute_difference_as_percent_of_the_mean_size": 5.2, "mean_absolute_difference_in_changes_between_members_as_percent_of_their_mean_size": 34.0}, "one-shot HSE06 against r²SCAN+rVV10": {"on_each_member's_sign": {"agree": 3, "disagree": 0}, "on_each_pair's_order": {"agree": 3, "disagree": 0}, "mean_difference": -227.0, "mean_absolute_difference_as_percent_of_the_mean_size": 23.9, "mean_absolute_difference_in_changes_between_members_as_percent_of_their_mean_size": 44.4}, "HSE06 against r²SCAN+rVV10": {"on_each_member's_sign": {"agree": 3, "disagree": 0}, "on_each_pair's_order": {"agree": 3, "disagree": 0}, "mean_difference": -229.0, "mean_absolute_difference_as_percent_of_the_mean_size": 24.0, "mean_absolute_difference_in_changes_between_members_as_percent_of_their_mean_size": 47.0}}}, {"quantity": "the film's gap, in eV", "methods_and_checks": ["Single points, in VASP unless another code is named, on r²SCAN+rVV10 structures that the learned potential PET-MAD searched, at 0 K with static nuclei. One-shot HSE06 is HSE06's energy and levels on r²SCAN+rVV10's orbitals, without self-consistency. The crystals' ionisation energies in HSE06, one-shot or self-consistent, against 9 from photoemission on oxides and GaN: 7% off on average (our mark is 10%), and 3 are too large in size; the changes between them are 71% off (mark 50%), and 24 of 27 go the right way. This missed our marks. A search with twice the effort, from another seed, found a lower form, by over 0.02 J/m², in 0 of 40 bare films that keep their phase. The largest gain was 0.00 J/m², or 0% of their mean surface energy. The records give the forms so found, but a film with no such start may have missed as much. One-shot gaps are wider than self-consistent ones by 10% in TiO2, 32% in CeO2, and within 5% of them in our other compounds that had both."], "members": [{"member": "HfO2", "r²SCAN+rVV10": 4.41, "one-shot HSE06": 5.52, "HSE06": 5.4}, {"member": "ZrO2", "r²SCAN+rVV10": 4.17, "one-shot HSE06": 5.37, "HSE06": 5.26}, {"member": "Hf0.5Zr0.5O2", "r²SCAN+rVV10": 4.25, "one-shot HSE06": 5.46, "HSE06": 5.35}], "agreement": {"margin": 0.05, "all methods": {"on_each_member's_sign": {"agree": 3, "disagree": 0}, "on_each_pair's_order": {"agree": 2, "disagree": 0, "too_close_to_tell": 1}}, "one-shot HSE06 against r²SCAN+rVV10": {"on_each_member's_sign": {"agree": 3, "disagree": 0}, "on_each_pair's_order": {"agree": 3, "disagree": 0}, "mean_difference": 1.17, "mean_absolute_difference_as_percent_of_the_mean_size": 27.4, "mean_absolute_difference_in_changes_between_members_as_percent_of_their_mean_size": 41.7}, "HSE06 against r²SCAN+rVV10": {"on_each_member's_sign": {"agree": 3, "disagree": 0}, "on_each_pair's_order": {"agree": 2, "disagree": 0, "too_close_to_tell": 1}, "mean_difference": 1.06, "mean_absolute_difference_as_percent_of_the_mean_size": 24.8, "mean_absolute_difference_in_changes_between_members_as_percent_of_their_mean_size": 45.8}}}, {"quantity": "the crystal's ionisation energy through the film's faces, as their mean, in eV", "methods_and_checks": ["Single points, in VASP unless another code is named, on r²SCAN+rVV10 structures that the learned potential PET-MAD searched, at 0 K with static nuclei. One-shot HSE06 is HSE06's energy and levels on r²SCAN+rVV10's orbitals, without self-consistency. The crystals' ionisation energies in HSE06, one-shot or self-consistent, against 9 from photoemission on oxides and GaN: 7% off on average (our mark is 10%), and 3 are too large in size; the changes between them are 71% off (mark 50%), and 24 of 27 go the right way. This missed our marks. A search with twice the effort, from another seed, found a lower form, by over 0.02 J/m², in 0 of 40 bare films that keep their phase. The largest gain was 0.00 J/m², or 0% of their mean surface energy. The records give the forms so found, but a film with no such start may have missed as much. One-shot gaps are wider than self-consistent ones by 10% in TiO2, 32% in CeO2, and within 5% of them in our other compounds that had both."], "members": [{"member": "HfO2", "r²SCAN+rVV10": 7.09, "one-shot HSE06": 7.83, "HSE06": 7.79}, {"member": "ZrO2", "r²SCAN+rVV10": 6.97, "one-shot HSE06": 7.71, "HSE06": 7.67}, {"member": "Hf0.5Zr0.5O2", "r²SCAN+rVV10": 7.02, "one-shot HSE06": 7.75, "HSE06": 7.72}], "agreement": {"margin": 0.05, "all methods": {"on_each_member's_sign": {"agree": 3, "disagree": 0}, "on_each_pair's_order": {"agree": 2, "disagree": 0, "too_close_to_tell": 1}}, "one-shot HSE06 against r²SCAN+rVV10": {"on_each_member's_sign": {"agree": 3, "disagree": 0}, "on_each_pair's_order": {"agree": 2, "disagree": 0, "too_close_to_tell": 1}, "mean_difference": 0.737, "mean_absolute_difference_as_percent_of_the_mean_size": 10.5, "mean_absolute_difference_in_changes_between_members_as_percent_of_their_mean_size": 8.3}, "HSE06 against r²SCAN+rVV10": {"on_each_member's_sign": {"agree": 3, "disagree": 0}, "on_each_pair's_order": {"agree": 2, "disagree": 0, "too_close_to_tell": 1}, "mean_difference": 0.7, "mean_absolute_difference_as_percent_of_the_mean_size": 10.0, "mean_absolute_difference_in_changes_between_members_as_percent_of_their_mean_size": 0.0}}}, {"quantity": "the mean surface stress, in N/m", "methods_and_checks": ["Single points, in VASP unless another code is named, on r²SCAN+rVV10 structures that the learned potential PET-MAD searched, at 0 K with static nuclei. One-shot HSE06 is HSE06's energy and levels on r²SCAN+rVV10's orbitals, without self-consistency. It hasn't been checked against measurements. A search with twice the effort, from another seed, found a lower form, by over 0.02 J/m², in 0 of 40 bare films that keep their phase. The largest gain was 0.00 J/m², or 0% of their mean surface energy. The records give the forms so found, but a film with no such start may have missed as much."], "members": [{"member": "HfO2", "r²SCAN+rVV10": 3.23}, {"member": "ZrO2", "r²SCAN+rVV10": 2.96}, {"member": "Hf0.5Zr0.5O2", "r²SCAN+rVV10": 3.07}]}]}